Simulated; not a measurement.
{"formula": "Pd5AuSb", "space_group": "P4/mmm", "property": "optical response and colour of a metal", "method": {"name": "r²SCAN", "program": "dft", "known_error": "In our tests on 21 metals, its reflectance near 633 nm missed the measured one by 4 percentage points in the median, but by 19 to 28 in copper, TiN and AuAl₂, and in an earlier test by 38 in VN."}, "notes": ["The spectrum is that of independent particles, without local fields or spin–orbit coupling. The free electrons' damping isn't calculated, but taken as 0.1 eV. The transitions between bands are smeared by 0.1 eV, and their lifetimes, which would smooth peaks and dips, are left out.", "A reflectance is a flat surface's at normal incidence, and the colour is that of its mirror reflection in daylight. They and ε are means over polarisations. The film is free-standing and has that mean ε, and the sunlight is AM1.5G. The sphere is far smaller than the wavelength, and a value for a range is a mean over photon energy.", "The lowest plasmon is taken as the first energy at which ε₁ rises through zero with an ε₂ under 2, or under 5 if that zero is sharp. The strongest peak of energy loss can lie far higher. Over 8 eV ε₁ often grazes zero, so the plasmon can be many eV wide, and another zero could have counted. Its energy hasn't been tested against measurement."], "values": {"unscreened_plasma_energy_of_free_electrons_eV": 5.86, "least_unscreened_plasma_energy_over_polarisations_eV": 5.59, "polarisation_of_plasmon_and_onset": "along c", "lowest_plasmon_eV": 22.29, "interband_onset_eV": null, "reflectance_percent": {"450 nm": 55, "550 nm": 54, "633 nm": 61, "650 nm": 62}, "permittivity_at_633_nm": {"ε1": -7.4, "ε2": 16}, "interband_ε2": {"0.5 eV": 43, "0.75 eV": 24, "1 eV": 24, "1.25 eV": 21, "1.5 eV": 22, "2 eV": 15, "3 eV": 11, "5 eV": 4.4}, "plasmonic_quality_−ε1/ε2_at_633_nm": 0.45, "colour_CIELAB": {"L*": 80, "a*": 4, "b*": 1, "C*": 4}, "sunlight_absorbed_by_an_opaque_piece_percent": 35, "daylight_through_a_10_nm_film_percent": 28, "width_of_hyperbolic_range_eV": 0.0, "absorption_of_a_small_sphere_in_water_um2_per_um3": {"400 to 700 nm": 19, "700 to 1350 nm": 5.5}, "mean_interband_ε2_from_800_to_2500_nm": 25}, "structure": {"cell": {"a": 4.015, "c": 7.398}, "sites": [["Pd", "1a", 0, 0, 0], ["Pd", "4i", 0, 0.5, 0.2703], ["Au", "1c", 0.5, 0.5, 0], ["Sb", "1b", 0, 0, 0.5]], "relaxed_in": "r²SCAN", "starting_structure": "a calculated one from the Alexandria database"}, "ground_state": {"method": "r²SCAN", "program": "dft", "energy_above_hull_meV_per_atom": 37, "magnetic_order": "none"}, "notes_on_the_results": {"notes": ["The free electrons' plasma energy is 5.86 eV (5.6 across c and 6.4 along c). The plasmon is given for light polarised along c, where the crystal conducts best. That polarisation's ε₁ first rises through zero at 6.48 eV, but with an ε₂ of 3.8 that is too damped to count as a plasmon. With such a loss a zero counts only if its width is under a fifth of its energy, and this one's width is 5.24 eV. The lowest zero that is sharp, or has little loss, is the plasmon at 22.29 eV.", "For light polarised along c, the ε₂ of the transitions between bands is already over 1 at 0.3 eV, the lowest energy that is looked at, so no onset is given. A clear window, in which it stays under 1 just above the plasmon, is looked for only where the plasmon lies under 5 eV.", "The absorption of a small sphere of it in water has no strong, clear peak between 0.5 and 5 eV, but rises to 91 μm² per μm³ by 5 eV. The sphere's plasmon needs ε₁ near −3.5 and a small ε₂.", "From 7.16 eV to 8 eV, the highest that is looked at, ε₁ is negative for one polarisation and positive for another, and that is the widest of several such stretches. But to count as hyperbolic it has to be larger in size than ε₂ in both, and no such range is 0.05 eV wide. Within that stretch it comes nearest at 7.99 eV, where ε is 0.45 + 3.1i across c and −0.32 + 3.3i along c."]}, "run_times": {"this_property": ["r²SCAN single point with independent-particle optics (7 atoms, 486 k-points, 124 bands, k·p interpolation between the k-points): 70 s on 4 vCPUs (AMD EPYC)."]}}